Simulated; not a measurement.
{"formula": "CuGaTeSe", "space_group": "I2_12_12_1", "property": "Pockels effect", "method": {"name": "r²SCAN perturbation theory for χ⁽²⁾, the Raman tensors and the Born charges, and r²SCAN+rVV10 finite displacements for the vibrations at Γ, in a clamped cell at 0 K and at low optical frequency", "program": "The DFT code, with our own scripts for combining those by Veithen, Gonze and Ghosez's formula", "known_error": "The error of these figures isn't known, since our tests against measurement counted no such run."}, "notes": ["Copper's filled 3d levels lie too high in r²SCAN, which often makes the gap far too narrow, so the electrons' response may be several times too large.", "The values leave out spin–orbit coupling.", "The remaining notes are on the crystal's structure and ground state.", "r²SCAN+rVV10 puts Cu's and Ag's filled d levels too high, so such a compound's gap is typically 0.6 to 1.1 eV too narrow, and can close.", "With spin–orbit coupling a gap in r²SCAN+rVV10 is usually too narrow, so it needn't be nearer the real one than the gap without."], "caution": "Some of these results are doubtful; see the notes after them.", "structure": {"cell": {"a": 5.789, "b": 5.816, "c": 11.484}, "sites": [["Cu", "4c", 0, 0.25, 0.1121], ["Ga", "4c", 0, 0.25, 0.6184], ["Te", "4a", 0.7656, 0, 0.25], ["Se", "4b", 0.25, 0.0001, 0]], "relaxed_in": "r²SCAN+rVV10", "starting_structure": "a calculated one from the Materials Project"}, "values": {"largest_r_pm_per_V": null, "largest_n3r_pm_per_V": null, "largest_n3r_over_the_permittivity_along_the_field_pm_per_V": null}, "ground_state": {"method": "r²SCAN+rVV10", "program": "dft", "energy_above_hull_meV_per_atom": 24, "magnetic_order": "none"}, "notes_on_the_results": {"notes": ["This run failed a check, so its figures are only in these notes, as calculated, and aren't given as values. In r²SCAN+rVV10 the least direct gap is only 0.56 eV, under our limit of 0.7 eV, below which a response of third order depends strongly on the gap, and may not be converged.", "The electrons' response keeps r²SCAN's own gap, which is about 0.6 eV on its k-mesh, though a mesh can miss the band edges. The cell is clamped, as above its acoustic resonances, so the part that a piezoelectric strain adds is left out.", "r in pm/V, with its electrons' and its ions' parts in brackets, and x, y and z along a, b and c: r₄₁ = −4.77 (−4.38, −0.39), r₅₂ = −4.55 (−4.28, −0.26), r₆₃ = −4.20 (−4.33, +0.12), and symmetry gives the rest.", "The largest coefficient for any polarisation of the light and direction of the field is 5.22 pm/V, for light polarised at θ = 52° from z and φ = 47° from x, and a field at θ = 60° from z and φ = 42° from x. The clamped permittivity along that field is 12.9.", "Of that coefficient, taken as positive, the electrons give +4.98 pm/V and the ions +0.24. The ions' largest parts come from the vibrations at 221 cm⁻¹ (−0.26 pm/V, with its kinetic energy 44% on Ga, 43% on Se and 13% on Te), 187 cm⁻¹ (+0.24 pm/V, with 60% on Se and 38% on Cu) and 187 cm⁻¹ (+0.18 pm/V, with 55% on Se and 35% on Cu).", "The electrons' refractive index n at low frequency is 3.297 for light polarised along a, 3.260 along b and 3.278 along c. A field E changes the refractive index n by −n³rE/2.", "The product n³r reaches 184 pm/V, for about the same light and field as r.", "The ratio of n³r to the clamped permittivity along the field reaches 14.3 pm/V, for about the same light and field as r."]}, "run_times": {"this_property": ["r²SCAN DFPT Raman tensors and χ⁽²⁾ with their ground state (8 atoms, 4×4×4 k-mesh, 9×9×9 k-mesh for the density and further k-points of its own for the field's response): 15 min on 16 vCPUs (AMD EPYC).", "r²SCAN+rVV10 finite-difference Γ-point phonons with their ground state (8 atoms, 200 k-points): 2.2 min on 16 vCPUs (AMD EPYC).", "r²SCAN DFPT permittivity and Born charges with their ground state (8 atoms, 200 k-points, further k-points of its own for the field's response): 2.3 min on 16 vCPUs (AMD EPYC).", "Together these used 5.3 vCPU-hours."]}}